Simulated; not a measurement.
{"formula": "TiNi2Cu2", "space_group": "Immm", "property": "orbital make-up of the electronic states", "method": {"name": "r²SCAN, with Löwdin's projections of the states", "program": "our DFT code", "known_error": "In our tests on 61 crystals, our DFT code and VASP agreed within 0.05 eV on a centre and 1 point on a share nine times in ten, but another choice of orbitals often changes a share by 10 to 60% of itself, and typically moves a centre by 0.1 eV, or by 0.3 for an early metal's d and 0.7 for a metal's p."}, "notes": ["Our DFT code projects the states on free atoms' orbitals, made orthogonal by Löwdin's method, and our own script averages over energy, so counts and shares are approximate.", "A shell's centre is the mean energy of the middle 80% of its filled states, over all its element's atoms, and its marks are the means around their 10% and 90% points. Its count includes its share of the bonds, so a formally empty shell has one too.", "Energies are from the Fermi level, and states are counted down to −12 eV, or −17 for Ti 3d. A shell may have gaps between its marks, so its centre is a mean and needn't be a level. Weight in a distant band can pull a mark far out, and the centre too.", "Densities of states are of both spins, and are converged to about 5%, except beside narrow peaks and in dips. Those at the Fermi level are averaged over about 0.1 eV, so beside a steep edge they take in its tail.", "The rest of the states lies in shells that aren't named, such as most elements' outer s, or in no orbital, as between the atoms. Most metals' empty p shells aren't projected on, so their neighbours' counts and shares take in part of that weight."], "values": {"filled_shells": {"Ti 3d": {"electrons_per_atom": 2.9, "centre_eV": -2.5, "lower_mark_eV": -4.3, "upper_mark_eV": -0.4}, "Ni 3d": {"electrons_per_atom": 8.9, "centre_eV": -2.04, "lower_mark_eV": -3.7, "upper_mark_eV": -0.9}, "Cu 3d": {"electrons_per_atom": 9.8, "centre_eV": -2.93, "lower_mark_eV": -4.3, "upper_mark_eV": -1.5}}, "states_at_the_fermi_level_per_eV_per_atom": 0.58, "mean_states_per_eV_per_atom_in_ranges_from_the_fermi_level": {"−1.5 to 0 eV": 1.22, "−0.3 to 0 eV": 0.65, "0 to 0.3 eV": 0.46, "0 to 1.5 eV": 0.58}, "shares_at_the_fermi_level_percent": {"Ni 3d": 34, "Ti 3d": 32, "Cu 3d": 7, "the rest": 27}, "states_at_the_fermi_level_per_eV_per_atom_of_its_element": {"Ti 3d": 0.92, "Ni 3d": 0.5, "Cu 3d": 0.1}}, "structure": {"cell": {"a": 2.91, "b": 3.082, "c": 13.297}, "sites": [["Ti", "2a", 0, 0, 0], ["Ni", "4i", 0, 0, 0.3995], ["Cu", "4i", 0, 0, 0.2035]], "relaxed_in": "r²SCAN", "starting_structure": "a calculated one from the Alexandria database"}, "ground_state": {"method": "r²SCAN", "program": "our DFT code", "energy_above_hull_meV_per_atom": 82, "magnetic_order": "none"}, "notes_on_the_results": {"notes": ["Within 1.5 eV of the Fermi level the density of states, per eV and atom and averaged over about 0.1 eV, is highest (2.40) at the lower end of that range. Within 1.5 eV of the Fermi level it is lowest (0.39) at +0.45 eV."]}, "run_times": {"this_property": ["Our DFT code, r²SCAN single point with density of states (5 atoms, 12×12×12 k-mesh, 23×23×23 k-mesh for the density of states): 29 s on 16 vCPUs (AMD EPYC)."]}}